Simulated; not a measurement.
{"formula": "RbMoCl6", "space_group": "C2/c", "property": "a calculation that gave no result", "of": {"calculation": "magnetocrystalline anisotropy", "settings": {"functional": "r2SCAN", "self-consistent": false}}, "method": {"name": "magnetocrystalline anisotropy, for the crystal as relaxed in r²SCAN+U+rVV10 (U = 2.7 eV on Mo)", "program": "dft"}, "notes": ["The remaining notes are on the crystal's structure and ground state.", "r²SCAN+U+rVV10 can choose the wrong magnetic order, or give one to a crystal that really has none."], "caution": "The crystal's structure or ground state is in some doubt; see the notes after the results.", "structure": {"cell": {"a": 11.625, "b": 6.134, "c": 11.91, "beta": 101.48}, "sites": [["Rb", "4e", 0, 0.095, 0.25], ["Mo", "4c", 0.25, 0.25, 0], ["Cl", "8f", 0.0776, 0.4015, 0.8965], ["Cl", "8f", 0.1467, 0.0631, 0.5347], ["Cl", "8f", 0.213, 0.4109, 0.1686]], "relaxed_in": "r²SCAN+U+rVV10 (U = 2.7 eV on Mo)", "starting_structure": "a guess, made by putting other elements into another crystal's structure, and relaxing or resizing it with learned potentials"}, "ground_state": {"method": "r²SCAN+U+rVV10", "program": "dft", "energy_above_hull_meV_per_atom": 2, "magnetic_order": "ferromagnetic", "kind_of_order_is_decided_in_this_method": false}, "notes_on_the_results": {"notes": ["The anisotropy is not settled, since second variation couldn't be solved, and self-consistent runs alone aren't made for an order of so low a symmetry. The finest k-mesh has 50 points, with a smearing of 0.05 eV.", "The remaining notes are on the crystal's structure and ground state.", "The magnetic order is undecided, since the lowest states are too close to rank with confidence.", "The gap depends on the order: in r²SCAN+U+rVV10 and on the same k-points, another state, with opposed spins and no net moment, has a gap that is 0.12 eV wider.", "The gap in r²SCAN+U+rVV10 may be too narrow, but a U on Mo or W can also open a gap in a crystal that is really a metal."]}, "run_times": {"this_calculation": ["r²SCAN single point with force-theorem magnetic anisotropy, stopped by an error (16 atoms, 50 k-points, spin-polarised): 94 s on 16 vCPUs (Intel Xeon).", "r²SCAN single point (16 atoms, 50 k-points, spin-polarised): 26 s on 16 vCPUs (Intel Xeon).", "pymatgen, Ewald sums of magnetic dipoles: 1 s on 4 vCPUs (Intel Xeon).", "Together these used 32 vCPU-minutes."]}}